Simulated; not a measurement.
{"formula": "Pb8Zn(BO3)6", "space_group": "R-3", "property": "relaxed structure and formation energy", "method": {"name": "r²SCAN", "program": "dft", "known_error": "On oxides and halides in our tests, it missed measured formation enthalpies by 0.07 eV per atom and volumes by 1% on average. Its competing phases and elements may have used one too. Put on one zero, their energies agreed within 0.13 meV per atom in nine of ten, but about one magnetic run in fifty ended in another state."}, "notes": ["A learned potential took the relaxation's first steps, and DFT finished it. No distortion of lower symmetry was looked for, except any that an order of spins or orbitals brings, so the crystal may be unstable against one.", "The values with spin–orbit coupling rest on a further run, with no atom moved. All the others leave it out. In our tests on four compounds of Pb, formation energies lay 0.12 eV per atom below measured enthalpies on average without the coupling, and 0.03 below with it.", "The hull is built from a list of measured and predicted phases of these elements, in the same method. Most of those were relaxed by a learned potential and then loosely by DFT, which in a few left the potential's cell as it was.", "Without spin–orbit coupling, which lowers free atoms of Tl, Pb, Bi and Po, the cohesive energy is too high.", "A label such as Pb1 counts that element's sites, in the structure's order.", "The formation energy is relative to fcc Pb, hcp Zn, α-rhombohedral B and O₂ molecules.", "Our list of phases has no other structure of this formula, so none was compared.", "The gap in r²SCAN is typically 20 to 30% too narrow, by our tests.", "With spin–orbit coupling a gap in r²SCAN is usually too narrow, so it needn't be nearer the real one than the gap without."], "values": {"formation_energy_eV_per_atom": -1.928, "energy_above_hull_meV_per_atom": 6, "cohesive_energy_eV_per_atom": 5.33, "band_gap_eV": 3.3, "gap_is_direct": false, "least_direct_gap_eV": 3.45, "density_g_per_cm3": 7.11, "volume_Å3_per_atom": 14.68, "magnetic_order": "none", "formation_energy_with_spin_orbit_eV_per_atom": -1.855, "band_gap_with_spin_orbit_eV": 3.19, "least_direct_gap_with_spin_orbit_eV": 3.33, "dimensions_of_bonding": 3, "is_polar": false, "nearest_neighbours_Å": {"B–O": 1.38, "Zn–O": 2.12, "Pb–O": 2.27}, "neighbours": {"Pb1": "9 O (3 at 2.50, 3 at 2.74 and 3 at 3.02 Å)", "Pb2": "5 O (3 at 2.27 to 2.36 and 2 at 2.70 to 2.94 Å) [1 more O at 3.20 Å]", "Zn": "6 O at 2.12 Å [ZnO₆ octahedron, angles 86 to 94°]", "B": "3 O (2 at 1.38 and 1 at 1.39 Å)", "O1": "1 B at 1.39 Å and 4 Pb (1 at 2.29 and 3 at 2.70 to 3.02 Å)", "O2": "1 B at 1.38 Å, 1 Zn at 2.12 Å and 2 Pb at 2.36 and 2.74 Å", "O3": "1 B at 1.38 Å and 2 Pb at 2.27 and 2.50 Å"}, "shortest_distances_of_other_pairs_Å": {"Pb–B": 3.05, "Pb–Zn": 3.48, "Pb–Pb": 3.96}, "lowest_mixture_of_other_formulas": [{"formula": "Pb2B2O5", "space_group": "P1", "share_of_atoms": 0.545, "formation_energy_eV_per_atom": -2.056, "structure_is_from": "the Materials Project"}, {"formula": "Pb8O3(B2O5)(BO3)2", "space_group": "Aea2", "share_of_atoms": 0.394, "formation_energy_eV_per_atom": -1.81, "structure_is_from": "the Materials Project"}, {"formula": "ZnO", "space_group": "P6_3mc", "share_of_atoms": 0.061, "formation_energy_eV_per_atom": -1.636, "structure_is_from": "the Materials Project"}], "energy_above_that_mixture_meV_per_atom": 6}, "structure": {"cell": {"a": 9.59, "c": 18.251}, "sites": [["Pb", "6c", 0, 0, 0.1907], ["Pb", "18f", 0.0333, 0.2695, 0.5853], ["Zn", "3a", 0, 0, 0], ["B", "18f", 0.0183, 0.6034, 0.5724], ["O", "18f", 0.0081, 0.3999, 0.129], ["O", "18f", 0.03, 0.187, 0.072], ["O", "18f", 0.0663, 0.5596, 0.4138]], "relaxed_in": "r²SCAN", "before_relaxation": {"source": "a calculated one from the Materials Cloud three-dimensional crystals database, as copied in the data set Massive Atomic Diversity", "space_group": "R-3", "cell": {"a": 9.592, "c": 18.06}, "sites": [["Pb", "6c", 0, 0, 0.1898], ["Pb", "18f", 0.0334, 0.269, 0.5858], ["Zn", "3a", 0, 0, 0], ["B", "18f", 0.0184, 0.6048, 0.5726], ["O", "18f", 0.0137, 0.4044, 0.1271], ["O", "18f", 0.03, 0.1856, 0.0725], ["O", "18f", 0.0675, 0.5589, 0.4144]]}}, "notes_on_the_results": {"notes": ["Through its 9 O, Pb1 shares a face with 1 Zn, edges with 6 Pb and 3 B, and corners with 3 Pb and 3 B. Through its 5 O, Pb2 shares edges with 4 Pb and 1 B, and corners with 3 Pb (Pb–O–Pb 97 to 163°), 1 Zn and 3 B. Through its 6 O, Zn shares faces with 2 Pb, and corners with 6 Pb and 6 B. Through its 3 O, B shares edges with 2 Pb, and corners with 4 Pb and 1 Zn.", "No moments survive from a start with parallel spins.", "The band gap is indirect, from the zone-boundary point k = (0, 0, 1.5) to a point near k = (0.55, −0.1, 0.5). The least direct gap lies at a point near k = (0.3, 0.27, 0.63). Here k is in the reciprocal axes of the conventional cell."]}, "run_times": {"relaxation_and_ground_state": ["The learned potential PET-MAD, first guess at the structure, which DFT may not use (33 atoms): 16 s on 4 vCPUs (AMD EPYC).", "r²SCAN single point, 2 runs (33 atoms): 11 s (80 k-points) and 12 s (3×3×3 k-mesh, spin-polarised) on 16 vCPUs (AMD EPYC).", "r²SCAN single point (33 atoms, 3×3×3 k-mesh): 16 s on 4 vCPUs (AMD EPYC).", "r²SCAN relaxation (33 atoms, 3×3×3 k-mesh, 7 steps): 11 s on 16 vCPUs (AMD EPYC).", "r²SCAN single point with band energies, 3 runs (33 atoms, 3×3×3 k-mesh): from 15 s (bands at 44 k-points) to 25 s (bands at 56 k-points) on 16 vCPUs (AMD EPYC), summing to 55 s.", "r²SCAN+SOC single point with band energies, 2 runs (33 atoms, 3×3×3 k-mesh): 21 s (with a search for the band edges over many further k-points) and 31 s (bands at 12 k-points) on 16 vCPUs (AMD EPYC).", "Together these used 40 vCPU-minutes."]}}